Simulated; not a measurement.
{"formula": "FePtPaO6", "space_group": "P-31c", "property": "relaxed structure and formation energy", "method": {"name": "r²SCAN+U (U = 2.5 eV on Fe)", "program": "dft", "known_error": "On oxides and halides with a U in our tests, it missed measured formation enthalpies by 0.03 eV per atom and volumes by 1% on average."}, "notes": ["A learned potential took the relaxation's first steps, and DFT finished it. No distortion of lower symmetry was looked for, except any that an order of spins or orbitals brings, so the crystal may be unstable against one.", "The values with spin–orbit coupling rest on a further run, with no atom moved and the spins started along c. All the others leave it out. With Pa to Cm we haven't tested the coupling's effect on the formation energy against measurement, and it can differ much between functionals and between programs.", "The hull is built from a list of measured and predicted phases of these elements, in the same method. Most of those were relaxed by a learned potential and then loosely by DFT, which in a few left the potential's cell as it was.", "The energies of the metals with a U, and of O₂, F₂ and Cl₂, each have a shift that is fitted to measured formation enthalpies.", "Our list of phases has no other structure of this formula, so none was compared.", "Few compounds of Pa have been made, so a missing competing phase is likelier than usual.", "Protactinium has no stable isotope, so this crystal is radioactive.", "In our tests on oxides, the gap in r²SCAN with a U missed measured ones by 0.5 eV on average, and was about as often too wide as too narrow.", "r²SCAN+U can choose the wrong magnetic order, or give one to a crystal that really has none."], "structure": {"cell": {"a": 5.271, "c": 8.957}, "sites": [["Fe", "2b", 0, 0, 0], ["Pt", "2c", "1/3", "2/3", 0.25], ["Pa", "2d", "2/3", "1/3", 0.25], ["O", "12i", 0.0227, 0.3382, 0.1238]], "relaxed_in": "r²SCAN+U (U = 2.5 eV on Fe)", "before_relaxation": {"source": "a calculated one from the Alexandria database", "space_group": "P-31c", "cell": {"a": 5.305, "c": 9.104}, "sites": [["Fe", "2b", 0, 0, 0], ["Pt", "2c", "1/3", "2/3", 0.25], ["Pa", "2d", "2/3", "1/3", 0.25], ["O", "12i", 0.0197, 0.3369, 0.1239]]}}, "values": {"formation_energy_eV_per_atom": -2.117, "energy_above_hull_meV_per_atom": 135, "band_gap_eV": 1.77, "gap_is_direct": true, "least_direct_gap_eV": 1.77, "density_g_per_cm3": 8.91, "volume_Å3_per_atom": 11.97, "magnetic_order": "antiferromagnetic", "kind_of_order_is_decided_in_this_method": true, "net_moment_μB_per_formula_unit": 0.0, "formation_energy_with_spin_orbit_eV_per_atom": -2.138, "band_gap_with_spin_orbit_eV": 1.76, "dimensions_of_bonding": 3, "is_polar": false, "nearest_neighbours_Å": {"Pt–O": 2.03, "Fe–O": 2.05, "Pa–O": 2.18}, "neighbours": {"Fe": "6 O at 2.05 Å [FeO₆ octahedron, angles 86 to 94°]", "Pt": "6 O at 2.03 Å [PtO₆ octahedron, angles 85 to 92°]", "Pa": "6 O at 2.18 Å [PaO₆ octahedron, angles 84 to 96°]", "O": "1 Pt at 2.03 Å, 1 Fe at 2.05 Å and 1 Pa at 2.18 Å"}, "shortest_distances_of_other_pairs_Å": {"Pt–Pa": 3.04, "Fe–Pt": 3.78, "Fe–Pa": 3.78}, "lowest_mixture_of_other_formulas": [{"formula": "Pa2O5", "space_group": "R-3m", "share_of_atoms": 0.389, "formation_energy_eV_per_atom": -3.954, "structure_is_from": "our own calculations"}, {"formula": "PtO2", "space_group": "Pnnm", "share_of_atoms": 0.333, "formation_energy_eV_per_atom": -0.724, "structure_is_from": "the Materials Project"}, {"formula": "Fe2O3", "space_group": "R-3c", "share_of_atoms": 0.278, "formation_energy_eV_per_atom": -1.703, "structure_is_from": "the Materials Project"}], "energy_above_that_mixture_meV_per_atom": 135}, "notes_on_the_results": {"notes": ["Through its 6 O, Fe shares corners with 6 Pt and 6 Pa. Through its 6 O, Pt shares edges with 3 Pa, and corners with 6 Fe. Through its 6 O, Pa shares edges with 3 Pt, and corners with 6 Fe.", "The formation energy is relative to Fe's fitted energy, fcc Pt, tetragonal Pa and O₂'s fitted energy.", "Occupations of the d shells' natural orbitals, out of 1 for each spin, with U = 2.5 eV on Fe: Fe, majority 1.00 × 3, 0.98 × 2 and minority 0.25 × 2, 0.10, 0.08 × 2.", "The band gap is direct, at L."]}, "run_times": {"relaxation_and_ground_state": ["The learned potential PET-OMat, first guess at the structure, which DFT may not use (18 atoms): 16 s on 4 vCPUs (Intel Xeon).", "r²SCAN+U single point, 7 runs (18 atoms): from 18 s (48 k-points, light settings) to 4.5 min (48 k-points, spin-polarised) on 4 vCPUs (Intel Xeon), summing to 7.4 min.", "r²SCAN+U single point, 7 runs (spin-polarised): from 19 s (18 atoms, 245 k-points) to 1.9 min (72 atoms, 24 k-points, light settings) on 16 vCPUs (Intel Xeon), summing to 5.5 min.", "r²SCAN+U relaxation (18 atoms, 48 k-points, spin-polarised, 5 steps): 46 s on 16 vCPUs (Intel Xeon).", "r²SCAN+U single point with band energies, 3 runs (18 atoms, 245 k-points, spin-polarised): from 30 s (bands at 33 k-points) to 37 s (bands at 75 k-points) on 16 vCPUs (Intel Xeon), summing to 97 s.", "r²SCAN+U single point with band energies (18 atoms, 48 k-points, bands at 13 k-points, spin-polarised): 50 s on 4 vCPUs (Intel Xeon).", "r²SCAN+U+SOC single point with band energies (18 atoms, 48 k-points, bands at 13 k-points): 85 s on 16 vCPUs (Intel Xeon).", "Together these used 3.0 vCPU-hours."]}}